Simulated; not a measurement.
{"formula": "ZnRh2Se4", "space_group": "Fd-3m", "property": "point defect", "of": {"defect": "interstitial Zn"}, "method": {"name": "r²SCAN supercell at one k-point, searched from several starting structures in PBEsol, corrected for its size, and set against HSE06's band edges", "program": "VASP 6.6.1, with our DFT code for the band edges and the permittivity, and pydefect 0.10.1 for the correction"}, "notes": ["Charges from +2 to 0 were calculated, in a supercell of 56 atoms whose images lie 10.5 Å apart. There, at one mean-value k-point, away from Γ, VASP relaxed seven defect structures with PBEsol, and then, with r²SCAN, the best at each charge that the defect held. A relaxation stops, often at its first step in the second functional, once it is predicted to gain under 4 meV more in the first or 8 meV in the second, and that gain is counted. One that runs out of steps may have up to 50 meV left. The size correction (after Kumagai and Oba) uses a static permittivity of 15.4."], "caution": "Some of these results are doubtful; see the notes after them.", "values": {"host_band_gap_eV": 1.33, "stable_charges": [2, 1, 0], "further_charges_may_be_stable": true, "transition_levels": [{"charges": "+2/+1", "above_valence_band_eV": 0.67, "below_conduction_band_eV": 0.66}, {"charges": "+1/0", "above_valence_band_eV": 0.68, "below_conduction_band_eV": 0.65}], "formation_energy_with_fermi_level_at_valence_band_top_eV": {"+2": 0.97, "+1": 1.64, "0": 2.32}, "formation_energy_with_fermi_level_in_mid_gap_eV": 2.3, "growth_for_these_energies": {"favours_the_defect": "most", "chemical_potentials_from_elements_at_0_K_eV": {"Zn": -0.94}, "in_equilibrium_with": ["solid Rh₂Se₃ from the Materials Project", "solid ZnSe from the Materials Project", "solid Rh₃Se₄ (structure by analogy)"]}, "opposite_growth": {"chemical_potentials_from_elements_at_0_K_eV": {"Zn": -1.16}, "in_equilibrium_with": ["solid Rh₂Se₃ from the Materials Project", "solid ZnSe from the Materials Project", "solid RhSe₂ from the Materials Project"], "adds_to_formation_energy_eV": 0.21}, "unpaired_electrons": {"+2": 0, "+1": 1, "0": 0}, "capture_of_a_carrier": {"charge_before": 1, "captures": "hole", "zero_phonon_line_eV": 0.67, "relaxation_energy_eV": 0.43, "mean_phonon_energy_meV": null, "huang_rhys_factor": null, "classical_barrier_to_nonradiative_capture_eV": null, "emission_peak_if_radiative_eV": null, "emission_width_at_300_K_eV": null}}, "structure": {"origin_choice": 2, "cell": {"a": 10.454}, "sites": [["Zn", "8a", 0.125, 0.125, 0.125], ["Rh", "16d", 0.5, 0.5, 0.5], ["Se", "32e", 0.2623, 0.2623, 0.2623]], "relaxed_in": "r²SCAN", "starting_structure": "a calculated one, made by putting other elements into a structure from the Materials Project or the Crystallography Open Database and relaxing it with the learned potential PET-OMat"}, "ground_state": {"method": "r²SCAN", "program": "our DFT code", "energy_above_hull_meV_per_atom": 5, "magnetic_order": "none"}, "notes_on_the_results": {"notes": ["Aligned by the mean electrostatic potential, HSE06's valence-band top lies 0.40 eV below r²SCAN's, and its conduction-band bottom 0.28 eV above r²SCAN's, whose gap is 0.65 eV with the supercell's settings. Unless it is said below, a deep level stays put while those edges move, so its depth changes by that edge's shift.", "At a charge of +2, it has 4 Se at 2.37 to 2.51 Å, 2 Rh at 2.55 Å and 1 Zn at 2.64 Å. At a charge of +1, with one unpaired electron and 67% of the atoms' spin on three Rh and one Zn, it has 2 Zn at 2.50 Å and 6 Se at 2.68 to 2.76 Å. At a charge of 0, it has 2 Zn at 2.49 Å and 6 Se at 2.68 to 2.76 Å.", "These energies put the crystal 5 meV per atom above its competing phases of other formulas, which is within the functional's error, so it is taken as level with them, which narrows the chemical potentials' range or fixes them. From its element at 0 K, whatever else that would form, it costs 0.95 eV less.", "At a charge of +1 the defect can capture a hole from the valence-band top, which frees 0.67 eV. The atoms then rearrange, by 17.0 amu^½ Å in mass-weighted distance, and give 0.43 eV to phonons, so the emission peaks at 0.24 eV. An atom moves by 1.5 Å or more, so that distance is too long if a like site lies nearer. By the forces that set off that motion, the phonons' mean energy is 4 meV, and so the Huang–Rhys factor is 111. That makes the band 0.10 eV wide at half its height in the cold, and 0.35 eV at 300 K. The two states' parabolas cross 0.03 eV up, which is the classical barrier to capture without light. Any error in HSE06's gap passes into these energies. One pair of parabolas doesn't describe so long a move, so the phonons' energy, the Huang–Rhys factor and the barrier can't be trusted. By these energies so much of what the capture frees goes to phonons that it would hardly give light, so its peak and width are only for information. In our tests in GaN, this method's emission peaks were 0.15 to 0.9 eV too low.", "No run was made at a negative charge, since the search stops where PBEsol shows no level of the defect's own for more electrons, so such a state isn't ruled out.", "The charge +1 is stable by only 0.01 eV, which is within this method's error, so it may not be stable at all. Each charge's spin was chosen at a k-point that splits degenerate levels, and in PBEsol unless another came close there, so a higher one may be the true one. Only its likeliest places were calculated, so a lower one may have been missed. Only the nearest neighbours are listed, so longer bonds may be left out.", "The remaining notes are on the crystal's structure and ground state.", "At its size, the gap in r²SCAN is typically 20 to 40% too narrow, by our tests, and can be under half the real one."], "on_the_method": {"known_error": "This sort of defect wasn't checked systematically, but donors' levels deeper than 0.1 eV were 0.4 eV from measured ones on average, and anion vacancies' 0.6 eV; formation energies were 0.5 eV off for Schottky and Frenkel pairs, nearly all in halides, and a like calculation of neutral oxygen vacancies was 0.8 eV off."}}, "run_times": {"this_property": ["Our DFT code, r²SCAN single point (14 atoms, 3×3×3 k-mesh): 6 s on 4 vCPUs (AMD EPYC).", "Our DFT code, HSE06 single point with band energies (14 atoms, 4×4×4 k-mesh, bands at 3 k-points): 89 s on 16 vCPUs (AMD EPYC).", "Our DFT code, r²SCAN single point with band energies (14 atoms, 4×4×4 k-mesh, bands at 4 k-points): 9 s on 4 vCPUs (Intel Xeon).", "Our DFT code, r²SCAN DFPT Γ-point phonons, permittivity and Born charges with their ground state (14 atoms, 5×5×5 k-mesh, further k-points of its own for the field's response): 72 s on 16 vCPUs (AMD EPYC).", "pydefect, finite-size charge corrections, 9 runs: 2 s each on 4 vCPUs (AMD EPYC), summing to 18 s.", "Its runs, timed or not, include those on the perfect crystal, and any on an element, but not those behind its hull of competing phases."]}}